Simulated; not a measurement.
{"formula": "ScZrGe2", "space_group": "P2/c", "property": "plasma frequency and Fermi velocity", "method": {"name": "r²SCAN", "program": "The DFT code and BoltzTraP2 26.3.1", "known_error": "In our tests on 28 metals, its plasma frequencies missed the measured ones by 13% in the median and were mostly too high, most of all in the magnets Fe and FeSn, at 1.7 and 2.6 times the measured."}, "notes": ["BoltzTraP2 interpolated the bands from 3990 irreducible k-points. The sums over the Fermi surface are at 300 K, without spin–orbit coupling. The plasma frequency is Drude's, unscreened. All electrons are taken to have one mean free path λ, which isn't calculated. Correlations that make electrons heavier are left out."], "structure": {"cell": {"a": 5.459, "b": 5.464, "c": 10.525, "beta": 105.21}, "sites": [["Sc", "4g", 0.1959, 0.1263, 0.1372], ["Zr", "4g", 0.3099, 0.3782, 0.8635], ["Ge", "4g", 0.1683, 0.3744, 0.5919], ["Ge", "4g", 0.3278, 0.1227, 0.4089]], "relaxed_in": "r²SCAN", "starting_structure": "a calculated one from the Alexandria database"}, "values": {"plasma_frequency_eV": 2.11, "rms_fermi_velocity_1e5_m_per_s": 3.33, "resistivity_times_mean_free_path_1e-16_ohm_m2": 39.6, "lowest_plasma_frequency_eV": 2.04, "highest_plasma_frequency_eV": 2.21, "resistivity_times_mean_free_path_along_best_axis_1e-16_ohm_m2": 35.0, "resistivity_times_mean_free_path_along_worst_axis_1e-16_ohm_m2": 44.9}, "ground_state": {"method": "r²SCAN", "program": "dft", "energy_above_hull_meV_per_atom": 4, "magnetic_order": "none"}, "notes_on_the_results": {"notes": ["The plasma frequency is 2.21 eV at 12° from a, 2.09 along b and 2.04 at 12° from the normal to the ab plane, with a root mean square of 2.11. On their own k-mesh, these sums have 0.29 states per eV and atom at the Fermi level.", "The resistivity times λ is 35.0 × 10⁻¹⁶ Ω m² at 2° from a, 40.1 at 2° from the normal to the ab plane and 44.9 along b, with a harmonic mean of 39.6."]}, "run_times": {"this_property": ["r²SCAN single point with band energies, 11 runs (16 atoms, 144 k-points): from 15 s (bands at 200 k-points) to 81 s (bands at 1,330 k-points) on 16 vCPUs (AMD EPYC), summing to 8.0 min.", "BoltzTraP2, band interpolation and Boltzmann transport, 4 runs (16 atoms): from 3 s (6 bands, 84 irreducible k-points) to 8 s (5 bands, 1,440 irreducible k-points) on 4 vCPUs (Intel Xeon), summing to 17 s.", "BoltzTraP2, band interpolation and Boltzmann transport (16 atoms, 6 bands, 3,990 irreducible k-points): 38 s on 32 vCPUs (Intel Xeon).", "Together these used 2.5 vCPU-hours."]}}